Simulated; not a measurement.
{"formula": "C14H17BF2N4", "space_group": "P-1", "property": "effective masses", "method": {"name": "r²SCAN+rVV10 without spin–orbit coupling or phonons, as the bare bands' conductivity masses, averaged over each edge's carriers at 300 K", "program": "The DFT code and BoltzTraP2 26.3.1"}, "notes": ["A carrier's mass is the harmonic mean over directions.", "The distance to the next band is the least at one k-point, among the states within 0.1 eV of the edge.", "A density-of-states mass gives the effective density of states at 300 K, and can lie under the conductivity mass where a band isn't parabolic.", "Values are capped at 50 mₑ. A heavier mass is only rough, and the interpolation's noise can make it far too light.", "Coordinates of k are in the reciprocal axes of the conventional cell."], "caution": "The crystal's structure or ground state is in some doubt; see the notes after the results.", "values": {"electron_mass_mₑ": 6.3, "electron_masses_by_direction_mₑ": {"at 11° from b": 3.8, "at 18° from a": 6.6, "at 12° from [111]": 18}, "electron_density_of_states_mass_mₑ": 5.2, "effective_density_of_conduction_states_at_300_K_per_cm3": 3e+20, "conduction_bottom_at": "zone-boundary point k = (0.5, 0, −0.5)", "distance_to_the_next_conduction_band_eV": 0.02, "hole_mass_mₑ": 3.1, "hole_masses_by_direction_mₑ": {"at 7° from [1−11]": 1.1, "at 12° from a": 22, "at 28° from the normal to the ac plane": "over 50"}, "hole_density_of_states_mass_mₑ": 8.2, "effective_density_of_valence_states_at_300_K_per_cm3": 5.9e+20, "valence_top_at": "zone-boundary point k = (0.5, 0, 0)", "distance_to_the_next_valence_band_eV": 0.1}, "structure": {"cell": {"a": 7.135, "b": 7.422, "c": 13.011, "alpha": 96.19, "beta": 99.76, "gamma": 92.84}, "sites": [["C", "2i", 0.1317, 0.2552, 0.4519], ["C", "2i", 0.1789, 0.4249, 0.4219], ["C", "2i", 0.1932, 0.2713, 0.5608], ["C", "2i", 0.2037, 1.0008, 0.8229], ["C", "2i", 0.2083, 0.9312, 0.9168], ["C", "2i", 0.2084, 0.7843, 0.1077], ["C", "2i", 0.2579, 0.1845, 0.8204], ["C", "2i", 0.267, 0.5392, 0.5124], ["C", "2i", 0.2675, 0.0422, 0.0139], ["C", "2i", 0.3181, 0.2959, 0.9159], ["C", "2i", 0.3226, 0.2274, 0.0106], ["C", "2i", 0.3217, 0.8139, 0.4215], ["C", "2i", 0.3177, 0.092, 0.2042], ["C", "2i", 0.3445, 0.731, 0.5243], ["H", "2i", 0.0609, 0.1356, 0.4037], ["H", "2i", 0.0588, 0.7561, 0.0705], ["H", "2i", 0.1532, 0.4632, 0.3433], ["H", "2i", 0.1598, 0.9121, 0.7503], ["H", "2i", 0.1673, 0.7888, 0.9153], ["H", "2i", 0.1713, 0.8178, 0.3875], ["H", "2i", 0.2244, 0.755, 0.1886], ["H", "2i", 0.2184, 0.1997, 0.2071], ["H", "2i", 0.2753, 0.8116, 0.581], ["H", "2i", 0.2952, 0.6931, 0.0672], ["H", "2i", 0.3086, 0.0128, 0.2688], ["H", "2i", 0.3592, 0.4383, 0.9153], ["H", "2i", 0.3692, 0.3169, 0.0827], ["H", "2i", 0.3849, 0.953, 0.4347], ["H", "2i", 0.3912, 0.7361, 0.3646], ["H", "2i", 0.4618, 0.1565, 0.2147], ["H", "2i", 0.4957, 0.7365, 0.5602], ["B", "2i", 0.3228, 0.4651, 0.7158], ["N", "2i", 0.1821, 0.1641, 0.6371], ["N", "2i", 0.2515, 0.2593, 0.7273], ["N", "2i", 0.2754, 0.4432, 0.5957], ["N", "2i", 0.2717, 0.9728, 0.1063], ["F", "2i", 0.2156, 0.5882, 0.7634], ["F", "2i", 0.5148, 0.4974, 0.7574]], "relaxed_in": "r²SCAN+rVV10", "starting_structure": "a measured one from the Crystallography Open Database"}, "ground_state": {"method": "r²SCAN+rVV10", "program": "dft", "energy_above_hull_meV_per_atom": 198, "magnetic_order": "none"}, "notes_on_the_results": {"notes": ["Holes, whose edge lies at the zone-boundary point k = (0.5, 0, 0): 1.09 mₑ at 7° from [1−11], 21.7 at 12° from a and 210 at 28° from the normal to the ac plane, with a harmonic mean of 3.10. Their density-of-states mass, with all bands and valleys, is 8.19 mₑ. At the edge's own wavevector, the next band lies 0.31 eV lower. Among the states within 0.1 eV of the edge, that vertical distance falls to about 0.10 eV.", "The remaining notes are on the crystal's structure and ground state.", "Its volume ends 5% smaller than in the measured structure from which it began. The calculation leaves out thermal and zero-point expansion.", "In our tests on crystals of molecules, so narrow a gap in r²SCAN+rVV10 was typically 25 to 40% narrower than HSE06's, which may itself be too narrow."], "on_the_method": {"known_error": "We have no test on crystals of molecules or on bands as narrow as its electrons' and holes', whose masses depend strongly on the functional, and whose real carriers often hop as small polarons."}}, "run_times": {"this_property": ["r²SCAN+rVV10 single point with band energies, 6 runs (76 atoms, 18 k-points): from 20 s (bands at 46 k-points) to 3.0 min (bands at 320 k-points) on 16 vCPUs (Intel Xeon), summing to 8.7 min.", "BoltzTraP2, band interpolation and Boltzmann transport (76 atoms, 4 bands, 633 irreducible k-points): 28 s on 4 vCPUs (AMD EPYC).", "Together these used 2.3 vCPU-hours."]}}